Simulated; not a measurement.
{"material": "amorphous SiO₂/largely crystalline HfO₂ with an oxide layer of 75% Ge and 25% Zr", "family": "dipole layers between amorphous silica and largely crystalline hafnia", "design": {"dopant": "Zr", "codopant": "Ge", "share": 75}, "added_cations_1e14_per_cm2": {"Ge": 5.44, "Zr": 1.81}, "method": "Learned potentials made this structure. NEP89 quenched the two films, and PET-MAD relaxed them, and then, with every mass set to 25 u, melted the middle of the stack at 5000 K, held it at 3200 K for 4.5 ps, cooled it to 1400 K in 9 ps and then to 100 K, and relaxed it. r²SCAN in our DFT code at 500 eV (PAW, Γ point, dipole correction) then relaxed it for up to 12 steps, towards 0.12 eV/Å. Atoms tagged 0 stayed where the potentials put them, and those tagged 2 moved as one body. The undoped stacks' and crystalline oxides' values were calculated beforehand in our DFT code, with the same PAW files. A threshold shift is the vacuum step of a blank, which is the same stack with a layer of HfO₂, less this stack's.", "check_against_measurements": {"summary": "This method missed its check against measured shifts twice. At first, against the stack with no layer, only three of La, Al, Y, Mg and Sc had the right sign, where four were asked. The blank was brought in after that, and Ti, Ta, Sr and three lanthanides were tried, the last with Y standing in for them in the melt. Differences between layers were then 0.32 V off (root mean square), where 0.25 was allowed and predicting no change gives 0.44. Against the blank, ten of the 11 shifts were too negative, and two of the three measured as positive weren't reproduced. The most negative shift was about twice the largest reported for it, and for the four new elements with negative measured shifts, differences were no better than predicting none. So the check supports a large change's direction, and not its size. Most measured doses are unknown, and two values are inferred from abstracts. The other elements, and the gap, thickness and energy, are unchecked.", "properties": {"threshold shift": {"bar": "missed, with differences between layers 0.32 V off, where 0.25 was allowed and predicting no change gives 0.44, and two of three measured positive shifts not reproduced", "least_change_taken_as_resolved": "0.75 V"}}}, "limits": "There is no silicon channel, gate metal or fixed charge, and the layer was put at the interface by hand. The potentials have no explicit long-range electrostatics. PET-MAD's energies favour large dipoles more than r²SCAN's do, so it probably exaggerates differences between layers. The slab's free faces can set its gap. The melt's height is fixed by an assumed volume for each oxide, which the added thickness mostly repeats.", "zero_of_the_shifts": "The blank only adds HfO₂ to HfO₂, which should shift nothing, yet its vacuum step lies 0.26 ± 0.05 V from that of the stack with no layer, for an unknown cause. So the zero of these shifts is unsure by about that much, and those from the blank were mostly more negative than the measured ones. This layer's mean shift is negative from the blank and positive from the stack with no layer, so the calculation doesn't show which way it moves a threshold.", "cells": 124, "threshold_shift_V": {"mean": -0.076, "standard_error": 0.07}, "added_thickness_angstrom": {"mean": 2.74, "standard_error": 0.025}, "slab_gap_r2SCAN_plus_HSE06_opening_eV": {"mean": 4.859, "standard_error": 0.059}, "energy_per_cation_from_crystalline_oxide_eV": {"mean": 0.4, "standard_error": 0.031}, "single_cells_shifts_V": [0.04, -1.43, -0.2, -0.11, 1.71, 1.31, -0.78, -0.9, -1.22, -0.07, 0.09, 0.8, 0.18, 0.95, -0.68, -0.28, -0.0, 0.62, 0.29, 0.06, 0.5, -0.52, -0.3, -0.08, -0.34, -0.06, -0.1, -0.29, -0.58, 0.82, 0.21, 0.11, 0.59, 1.43, -0.98, -0.43, -0.56, 0.55, -0.4, -1.89, 0.71, -0.8, 0.86, -0.62, -2.12, 0.1, 0.53, 0.07, -0.08, 0.55, -0.31, 0.78, -0.26, 0.34, 0.8, -0.39, 0.3, -0.16, 0.16, -0.21, -0.99, 0.5, -1.32, -0.17, -0.9, -0.7, -0.43, -0.41, 0.3, 0.3, 0.79, 0.7, 0.51, 0.39, -0.42, -0.55, -2.23, -0.5, 0.33, -0.49, -0.55, 0.94, -0.09, -0.39, 1.7, -0.8, -0.2, -0.09, 1.91, 1.1, 0.13, 0.08, -0.18, -0.36, 0.35, -0.76, -1.38, -0.05, -0.37, 1.95, -0.09, -0.15, 0.45, -1.1, 0.84, 0.44, 0.18, -0.16, -2.29, -0.65, -0.38, 0.53, -0.25, -0.45, 0.3, -0.58, -0.35, 0.01, -1.87, 1.29, -0.56, -1.07, 0.05, 0.55], "report": "Means over 124 cells, each ± its standard error. Learned potentials melted, quenched and relaxed them, and r²SCAN relaxed their middles further.\nLeft out: 4 because the gap was under 0.2 eV.\nThreshold shift from the blank: −0.08 ± 0.07 V. Single cells scatter by 0.78 V, with quartiles of −0.49, −0.09 and +0.40 V.\nThat is a dipole of −0.03 ± 0.03 D for each added cation, counted positive where the hafnia's side is positive.\nFrom the stack with no layer, the shift would be +0.18 ± 0.08 V. The check against measurements didn't settle which zero is better.\nFormal ionic charges on the same atoms, with no electronic screening, would give −0.28 ± 0.30 V from the blank.\nIn 3 of the cells, HSE06 at fixed atoms moves the shift by −0.04 ± 0.03 V. That isn't included.\nNo measured shift was compared for Ge.\nNo measured shift was compared for Zr.\nGe: effective coordination number 4.1, with Ge–O bonds of 1.77 Å. Of its oxygens, 30% also bind Si and 53% Hf. Its depths have a standard deviation of 2.0 Å.\nZr: effective coordination number 4.9, with Zr–O bonds of 2.06 Å. Of its oxygens, 28% also bind Si and 60% Hf. Its depths have a standard deviation of 1.9 Å.\nAgainst the stack with no layer, Si–O–Si bridges change by −1.6 ± 0.2 a cell, and oxygens on just one Si by +3.2 ± 0.4. Against the blank, whose HfO₂ itself opens about two bridges, they change by +0.5 ± 0.2 and −0.9 ± 0.4.\nThickness added to the stack with no layer: +2.74 ± 0.02 Å. The melt was held 2.58 Å taller, by an assumed 35.5 Å³ for each added cation with its oxygen, so this thickness mostly repeats an input.\nGap of the whole slab: 4.86 ± 0.06 eV, against 5.09 in the blank. It is r²SCAN's mean of 3.77 eV, plus the 1.09 eV that HSE06 adds in 3 of the cells.\nIn r²SCAN the highest filled state lies 95% on O, with 36% in the two unmelted outer layers. In r²SCAN the lowest empty state lies 51% on O, 24% on Hf, 17% on Ge, 6% on Zr, with 22% in the two unmelted outer layers. A state's shares are as our DFT code divides it among the atoms, and another division would give other shares.\nEnergy to take in a cation from GeO₂ (space group 136, relaxed in r²SCAN in VASP) and ZrO₂ (space group 14, relaxed in r²SCAN in VASP): +0.40 ± 0.03 eV. It includes what the fast quench leaves in the glass.\nr²SCAN's root mean square force on the melted atoms was 0.16 eV/Å before it relaxed them. The largest force left in a cell has a median of 0.10 eV/Å, and is at most 2.45.", "run_times": ["melt and quench of 2 cells with the learned potential PET-MAD, 64 runs (168 atoms): 2,061 to 5,232 s each on 4 vCPUs (AMD EPYC, Intel Xeon).", "r²SCAN relaxation in our DFT code, 128 runs (168 atoms): 105 to 713 s each on 16 vCPUs (AMD EPYC, Intel Xeon).", "HSE06 single point in our DFT code, 3 runs (168 atoms): 410 to 518 s each on 16 vCPUs (AMD EPYC)."]}